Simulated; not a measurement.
{"formula": "C10H8N2O6V2Zn", "space_group": "P-1", "property": "refractive index and optical absorption", "method": {"name": "r²SCAN+rVV10 by independent particles, moved to HSE06's gap, without excitons, local fields, phonons or spin–orbit coupling", "program": "dft", "known_error": "In our tests on 54 crystals with direct gaps over 1.2 eV, it missed the refractive index measured below the gap by 3% on average, while Abbe numbers were about a quarter too high, and absorption near the edge was often only half the measured."}, "notes": ["Local fields would lower the index and the absorption most for light polarised perpendicular to its layers. In our tests on four layered semiconductors, that index less the one within the layers was 0.2 to 0.6 too high, so a large birefringence may be half the real one, and a small one many times too small or of the wrong sign.", "The onsets share the error of HSE06's gap. In our tests on 25 oxides of early transition metals to which it gave 2 to 4 eV, HSE06 missed the measured gap, mostly an edge of absorption, by 0.4 eV on average, and was usually too wide.", "The remaining notes are on the crystal's structure and ground state.", "The gap in r²SCAN+rVV10 is typically 20 to 30% too narrow, by our tests."], "structure": {"cell": {"a": 7.986, "b": 8.084, "c": 10.214, "alpha": 72.06, "beta": 84.24, "gamma": 76.42}, "sites": [["N", "2i", 0.0905, 0.2618, 0.0742], ["N", "2i", 0.1227, 0.9284, 0.7672], ["H", "2i", 0.0801, 0.4172, 0.6782], ["H", "2i", 0.1344, 0.748, 0.1834], ["H", "2i", 0.1904, 0.069, 0.5717], ["H", "2i", 0.3019, 0.3736, 0.0576], ["H", "2i", 0.3048, 0.4804, 0.8022], ["H", "2i", 0.3457, 0.8108, 0.0556], ["H", "2i", 0.4668, 0.1046, 0.6424], ["H", "2i", 0.455, 0.0264, 0.1124], ["Zn", "2i", 0.0938, 0.1423, 0.2844], ["V", "2i", 0.2344, 0.7269, 0.4764], ["V", "2i", 0.3785, 0.3891, 0.3463], ["C", "2i", 0.0329, 0.7691, 0.9904], ["C", "2i", 0.0381, 0.7167, 0.1332], ["C", "2i", 0.0832, 0.3744, 0.7897], ["C", "2i", 0.1606, 0.8608, 0.9008], ["C", "2i", 0.2071, 0.4099, 0.8572], ["C", "2i", 0.2075, 0.3497, -0.0001], ["C", "2i", 0.2291, 0.0152, 0.6779], ["C", "2i", 0.3128, 0.8746, 0.9488], ["C", "2i", 0.3814, 0.0365, 0.7176], ["C", "2i", 0.4239, 0.9632, 0.855], ["O", "2i", 0.0599, 0.7734, 0.571], ["O", "2i", 0.2305, 0.8913, 0.3301], ["O", "2i", 0.2388, 0.5243, 0.4418], ["O", "2i", 0.2824, 0.234, 0.3325], ["O", "2i", 0.4179, 0.513, 0.1946], ["O", "2i", 0.4223, 0.7046, 0.5637]], "relaxed_in": "r²SCAN+rVV10", "starting_structure": "a measured one from the Crystallography Open Database"}, "values": {"refractive_index_at_long_wavelengths": 1.97, "electronic_permittivity": 3.87, "refractive_index_at_589_nm": 2.05, "refractive_index_at_589_nm_by_polarisation": {"at 36° from b": 1.81, "at 33° from c": 2.06, "at 46° from a": 2.24}, "birefringence_at_long_wavelengths": 0.369, "birefringence_at_589_nm": 0.431, "abbe_number": 16, "onset_of_direct_absorption_at_1_per_μm_eV": 3.69, "onset_above_band_gap_eV": 0.22, "onset_of_direct_absorption_at_10_per_μm_eV": 3.99, "direct_absorption_at_589_nm_per_μm": 0, "efficiency_of_an_ideal_solar_cell_0.5_μm_thick_by_direct_absorption_percent": 0.8}, "ground_state": {"method": "r²SCAN+rVV10", "program": "dft", "energy_above_hull_meV_per_atom": 163, "magnetic_order": "none"}, "notes_on_the_results": {"notes": ["Every transition is moved up by 0.74 eV, which makes the least direct gap 3.48 eV, as in HSE06. That is also its band gap, to within 0.02 eV.", "The transition across r²SCAN+rVV10's least direct gap, at Γ, is forbidden or nearly so: its Kane energy 2|p|²/m is under 0.01 eV. The first transition at that point whose mean Kane energy is 1 eV or more lies 0.93 eV higher.", "Some polarisation reaches 1 per μm at 3.50 eV, and at 3.84 eV all of them do, a spread of 0.34 eV. The first polarisation lies at 40° from a and the last at 9° from b, 81° apart. In between, the strongest absorption falls back to 0.97 per μm, at 3.64 eV.", "Up to 10 eV, the mean ε₂, smoothed by 0.1 eV, has 5 peaks, of which the lowest in energy and the most prominent are 4.3 at 4.4 eV, 5.6 at 5.4 eV, 4.9 at 6.4 eV and 2.3 at 9.6 eV."]}, "run_times": {"this_property": ["HSE06 single point with band energies (58 atoms, 18 k-points, bands at 6 k-points): 45 s on 32 vCPUs (AMD EPYC).", "r²SCAN+rVV10 single point with independent-particle optics (58 atoms, 36 k-points, 297 bands, k·p interpolation between the k-points): 80 s on 16 vCPUs (AMD EPYC).", "r²SCAN+rVV10 single point with independent-particle optics (58 atoms, 36 k-points, 1 k-point for the optics, 103 empty bands): 54 s on 16 vCPUs (AMD EPYC).", "Together these used 60 vCPU-minutes."]}}